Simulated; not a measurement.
{"formula": "Sr2Ir2O7", "space_group": "Imma", "property": "plasma frequency and Fermi velocity", "method": {"name": "r²SCAN", "program": "The DFT code and BoltzTraP2 26.3.1", "known_error": "In our tests on 28 metals, its plasma frequencies missed the measured ones by 13% in the median and were mostly too high, most of all in the magnets Fe and FeSn, at 1.7 and 2.6 times the measured."}, "notes": ["BoltzTraP2 interpolated the bands from 865 irreducible k-points. The sums over the Fermi surface are at 300 K, without spin–orbit coupling. The plasma frequency is Drude's, unscreened. All electrons are taken to have one mean free path λ, which isn't calculated. Correlations that make electrons heavier are left out.", "These are the figures of the magnetic order that is given, and can change much with that order.", "The remaining notes are on the crystal's structure and ground state.", "Without a U, r²SCAN can turn an insulating oxide or halide with moments into a metal.", "The magnetic orders were compared without spin–orbit coupling, which is strong on Ir, and can change which is lowest.", "r²SCAN can give a metal moments that are too large, or that the real one lacks, and can choose the wrong order."], "caution": "The crystal's structure or ground state is in some doubt; see the notes after the results.", "values": {"plasma_frequency_eV": 1.24, "rms_fermi_velocity_1e5_m_per_s": 1.34, "resistivity_times_mean_free_path_1e-16_ohm_m2": 50.6, "lowest_plasma_frequency_eV": 0.78, "highest_plasma_frequency_eV": 1.82, "resistivity_times_mean_free_path_along_best_axis_1e-16_ohm_m2": 28.3, "resistivity_times_mean_free_path_along_worst_axis_1e-16_ohm_m2": 86.7, "spin_polarisation_of_current_percent": -10}, "structure": {"cell": {"a": 7.356, "b": 10.234, "c": 7.593}, "sites": [["Sr", "4a", 0, 0, 0], ["Sr", "4c", 0.25, 0.25, 0.25], ["Ir", "4b", 0, 0, 0.5], ["Ir", "4d", 0.25, 0.25, 0.75], ["O", "4e", 0, 0.25, 0.8521], ["O", "8h", 0, 0.0928, 0.2827], ["O", "16j", 0.2028, 0.1174, 0.569]], "relaxed_in": "r²SCAN", "starting_structure": "a guess, made by putting other elements into another crystal's structure, and relaxing or resizing it with learned potentials"}, "ground_state": {"method": "r²SCAN", "program": "dft", "energy_above_hull_meV_per_atom": 0, "magnetic_order": "ferrimagnetic"}, "notes_on_the_results": {"notes": ["The plasma frequency is 1.82 eV along a, 0.86 along b and 0.78 along c, with a root mean square of 1.24.", "The resistivity times λ is 28.3 × 10⁻¹⁶ Ω m² along a, 81.0 along b and 86.7 along c, with a harmonic mean of 50.6.", "The mean plasma frequency is 0.84 eV for the majority spin and 0.92 eV for the minority spin, which add in squares. In these sums the two spins have 0.07 and 0.36 states per eV and atom, with root-mean-square velocities of 2.27 and 1.08 × 10⁵ m/s. With one relaxation time, the current's spin polarisation is 10%, in favour of the minority spin.", "The remaining notes are on the crystal's structure and ground state.", "Learned potentials relaxed some other structures of this formula and put them higher, and DFT didn't calculate them, so one may still be lower.", "By the formula's charges, its Ir has four 5d electrons, and in an octahedron spin–orbit coupling usually leaves such an ion with no moment (J = 0). So the real crystal may well have no moments on Ir, and no order of them. In our tests K₂OsBr₆ and Ba₂YIrO₆ kept their moments even with the coupling, though both are really non-magnetic (Warzanowski et al., doi:10.1103/PhysRevB.108.125120, 2023; and Hammerath et al., arXiv:1707.06027, 2017)."]}, "run_times": {"this_property": ["r²SCAN single point with band energies, 8 runs (22 atoms, 384 k-points, spin-polarised): from 31 s (bands at 54 k-points) to 78 s (bands at 432 k-points) on 16 vCPUs (AMD EPYC), summing to 7.8 min.", "BoltzTraP2, band interpolation and Boltzmann transport, 4 runs (22 atoms): from 5 s (13 bands, 125 irreducible k-points) to 10 s (14 bands, 865 irreducible k-points) on 4 vCPUs (Intel Xeon), summing to 27 s.", "Together these used 2.1 vCPU-hours."]}}